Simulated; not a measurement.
{"film": "amorphous InGaZnO₄ of low density (5.24 g/cm³)", "defect": "two H in an oxygen vacancy", "method": "Plane-wave PAW DFT in VASP 6.6.1, with the potentials In_d, Ga_d_GW, Zn, O and H, at 450 eV, in a periodic amorphous cell of about 72 metal atoms, made self-consistent at the one k-point (¼, ¼, ¼). Each run begins with a rough one in PBEsol, which in a charged cell gives a BRMIX warning, as it starts from neutral atoms. Every run is a single point at a structure that r²SCAN relaxed in our DFT code, in a cell that a learned potential had quenched. A defect's structure is a minimum from a search about one site. It needn't be the lowest there, nor its charge the stable one. The cell has one defect for about 100 O, and a uniform background cancels any charge. Its O are matched to the perfect film's by the least movement, which also names any vacant site, and a distance from the defect is from the nearest of that site and its H. r²SCAN and LAK are meta-GGAs, and HSE06 is a screened hybrid. A shift is a core electron's binding energy, as XPS sees it, less its element's mean in the perfect cell. An initial-state shift has no hole, and is that of the depth of r²SCAN's 1s level, for the metals too. A shift with the hole comes from the cost in total energy of taking an electron from one atom's O 1s, In 3d, Ga 2p or Zn 2p shell and out of the cell, while the valence electrons relax, without spin, and the atoms and the other core electrons are held. That cost less the 1s level's depth is set against its mean over eight O, or two atoms of that metal, drawn at random from the perfect cell, and the difference is added to the initial-state shift. A defect's cell is aligned with the perfect one on the levels of the half of the atoms that lie furthest from the defect. The atoms described are any hydroxyl's O, the nearest metal to any H on metal and, where electrons are trapped, the nearby metal or pair of metals whose spheres gain most s electrons in r²SCAN. Beside an H, those must also match the metals that hold the electrons in our DFT code. If that leaves no O or no metal, the most changed one is added, which is that within 4 Å whose 1s level the defect moves most, up or down. In, Ga and Zn count as bonded to O within 2.65, 2.35 and 2.5 Å, and to H within 2.45, 2.2 and 2.25, and H to O within 1.3.", "film's_making": "The film is modelled by 8 cubic, periodic and stoichiometric cells of 168 atoms, with no surface and no hydrogen of their own. A learned potential cooled each from a melt, at 10 K/ps from 1,900 to 700 K, in a swollen box that it then released, which left it less dense, with wider voids. r²SCAN relaxed the cells to zero pressure, though a cube keeps a shear stress of about 1 GPa, and aged them: it put a vacancy (neutral, and +2) or a proton at each O, or a hydride beside each metal atom, relaxed, undid that and relaxed again, and kept any form that was over 0.04 eV lower with no O–O or metal–metal bond. A wider search can still find lower ones. A sputtered or ALD film isn't made so, and its structure may differ.", "known_errors": "An initial-state shift can have the wrong sign beside a defect: in our first 450 or so defects, r²SCAN's hole added 0.4 to 1.0 eV at a hydroxyl, and took 0.3 to 1.0 eV from a metal with trapped electrons, 0.2 ± 0.1 from a hydride's metal and 0.1 ± 0.2 from an O beside a vacancy. Beside a charged defect that was alone, with no free carriers, the shifts would be roughly 0.2 eV higher for each positive charge and lower for each negative one, which can be 100% of them, and that isn't added. The few drawn atoms leave the zero of the shifts with a hole unsure by about 0.04 eV, or 8% of a shift of 0.5 eV. In five defects' cells, a cutoff of 600 eV or four k-points moved r²SCAN's shifts by at most 0.01 eV, or 2% of their mean size. Between gases, such shifts were within about 5% of those of PySCF with all electrons, though each metal had only two or three gases. No larger cell was tried, and no second code has repeated a film.", "lab_check": "Against hydroxyls' measured O 1s shifts in eight crystalline hydroxides and oxyhydroxides, r²SCAN's were 14% (0.16 eV) off on average, mostly too small, which passes our bar of 25%. LAK's and HSE06's were 12% off. In amorphous InGaZnO₄, ZnGa₂O₄ and ZnAl₂O₄, seven separations of O 1s from a metal's line, less the same in that metal's own oxide, were 92% (0.23 eV) off in r²SCAN, which misses that bar, though the sources themselves scatter by 0.1 to 0.3 eV. The shifts of metal–metal bonds in GaSe and InSe had the right sign and were 33% too small, but are too few for a test. No shift at a vacancy or a hydride was checked.", "series": "XPS shifts: pairs of H in oxygen vacancies in amorphous InGaZnO₄ of low density (5.24 g/cm³)", "cell": {"name": "cell 2, site 117", "atoms_with_no_defect": "In24 Ga24 Zn24 O96", "side_Å": 13.11, "film's_density_g/cm³": 5.24}, "charge": "+2", "hydrogen_is": "one H on metal and a hydroxyl", "metals_about_the_vacant_site_in_the_perfect_film": "In2Zn2", "atoms_within_4_Å_of_the_defect_or_described_below,_by_their_numbers_in_this_cell,_xyz_in_Å": "the vacant site: -0.21 -0.16 -0.13; H 167: 0.00 0.00 0.00; H 168: 1.30 1.32 3.20; O 143: 0.57 1.91 3.00; In 7: -0.01 1.47 1.02; In 4: -0.48 -1.87 1.19; Zn 54: -1.13 -0.94 -1.96; Zn 65: 1.74 -0.95 -1.01; O 75: 3.10 0.12 2.16; O 104: -1.40 -2.27 -0.63; O 156: 1.64 -1.92 0.59; O 147: 0.29 -1.09 2.94; In 17: -1.21 1.30 4.00; O 74: 0.96 -0.23 -2.62; O 116: 1.77 2.42 0.56; O 139: 3.87 2.62 3.56; Ga 47: 2.10 -1.43 2.72; Zn 59: 3.22 2.93 1.73; In 9: 3.92 0.53 4.25; O 146: -0.17 1.17 5.76; O 150: 2.51 -1.02 4.58; O 128: -1.48 0.84 -2.66; O 72: -2.02 1.05 2.05; O 106: -1.30 2.84 0.17; O 145: 2.77 1.22 6.13; In 16: 1.06 -0.45 6.06; Ga 27: 0.24 1.51 -3.05; Ga 44: 3.04 4.27 4.14; O 134: 3.56 -0.08 -0.86; O 85: -2.29 -2.04 2.29; O 94: 2.73 4.74 2.41; O 98: 1.81 4.37 5.45; Ga 40: -2.87 2.49 1.16", "atoms": [{"line": "O 1s of atom 143", "is": "a hydroxyl's O", "neighbours_(and_how_many_O_each_metal_has)": "In at 2.11 Å (4 O), In at 2.13 Å (5 O); H at 0.964 Å", "from_the_defect_Å": 0.96, "in_the_perfect_film": "Zn at 1.97 Å (5 O), In at 2.06 Å (5 O), In at 2.06 Å (5 O)", "moved_from_there_Å": 0.16, "initial-state_shift_in_r²SCAN_eV": 0.72, "of_which_the_change_from_the_perfect_film_eV": 1.46, "shift_with_the_hole_eV": {"r²SCAN": 1.47, "LAK": 1.61, "HSE06": 1.5}}, {"line": "In 3d of atom 7", "is": "the nearest metal to an H on metal", "neighbours": "O at 2.06, 2.07, 2.11 and 2.30 Å; H at 1.79 Å; nearest metal Ga at 3.04 Å", "from_the_defect_Å": 1.79, "in_the_perfect_film": "O at 2.05, 2.06, 2.06, 2.09 and 2.29 Å; nearest metal Zn at 2.96 Å", "moved_from_there_Å": 0.1, "initial-state_shift_in_r²SCAN_eV": 0.44, "of_which_the_change_from_the_perfect_film_eV": 0.81, "shift_with_the_hole_eV": {"r²SCAN": 0.35, "LAK": 0.35, "HSE06": 0.36}}], "other_atoms_within_4_Å": {"columns": "the atom (and its neighbours), its distance from the defect in Å, its initial-state shift in r²SCAN, and the change in that from the perfect film, in eV", "rows": ["In 4 (5 O and 1 H, was 6 O) 2.19 -0.20 0.38", "Zn 54 (4 O) 2.19 0.31 0.38", "Zn 65 (4 O and 1 H, was 4 O) 2.22 0.91 0.76", "O 75 (InGa2, was InGa2Zn) 2.40 0.35 0.05", "O 104 (In2Zn, was In3Zn) 2.47 0.30 0.46", "O 156 (In2GaZn) 2.59 0.27 0.40", "O 147 (InGaZn) 2.63 -0.08 0.33", "In 17 (5 O) 2.64 0.11 0.28", "O 74 (Ga2Zn2, was Ga2Zn) 2.75 0.82 0.71", "O 116 (InGaZn) 2.90 0.23 0.28", "O 139 (In2GaZn) 2.90 0.54 0.33", "Ga 47 (5 O) 2.90 0.05 0.17", "Zn 59 (4 O, was 5 O) 2.91 0.53 0.56", "In 9 (6 O, was 7 O) 2.93 -0.06 0.11", "O 146 (In2Ga) 2.95 0.45 0.10", "O 150 (In2GaZn) 2.97 0.12 0.16", "O 128 (Ga2Zn) 2.99 -0.39 0.22", "O 72 (In2GaZn) 3.07 0.23 0.14", "O 106 (InGa2) 3.13 0.10 0.08", "O 145 (In4) 3.27 -0.03 0.15", "In 16 (5 O) 3.37 0.33 0.06", "Ga 27 (5 O, was 4 O) 3.39 0.43 0.26", "Ga 44 (4 O) 3.55 0.26 0.21", "O 134 (Ga2Zn2) 3.66 0.90 0.20", "O 85 (In2Zn2) 3.70 0.03 0.32", "O 94 (Ga2Zn) 3.79 0.12 0.31", "O 98 (InGaZn) 3.83 0.37 0.07", "Ga 40 (4 O) 3.97 0.08 0.02"]}, "initial-state_shifts_in_r²SCAN_of_the_cell's_94_O_other_than_a_hydroxyl's": {"mean_change_from_the_perfect_film_of_the_17_within_4_Å_eV": 0.25, "greatest_eV": {"here": 0.98, "at_the_same_sites_in_the_perfect_film": 0.97}, "number_over_+0.8_eV": {"here": 6, "at_the_same_sites_in_the_perfect_film": 1}}, "rough_addition_to_the_shifts_beside_the_defect_if_it_were_alone,_with_no_background_or_free_carriers,_as_a_point_charge_in_the_film's_calculated_static_permittivity_eV": 0.52, "mean_seconds_for_one_hole_on_16_vCPUs,_with_the_last_two_starting_from_r²SCAN's_orbitals": {"the start in PBEsol": 284, "r²SCAN": 494, "LAK": 598, "HSE06": 2777}, "run_times": ["r²SCAN ground state, with core levels and field gradients, in VASP, 2 runs (168 to 169 atoms): 661 to 1,088 s each on 16 vCPUs (AMD EPYC).", "single points with a core hole in r²SCAN, then LAK, then HSE06, in VASP, 2 runs (169 atoms): 4,035 to 4,280 s each on 16 vCPUs (AMD EPYC, Intel Xeon).", "LAK ground state, with core levels and field gradients, in VASP (169 atoms): 859 s on 16 vCPUs (Intel Xeon).", "HSE06 ground state, with core levels and field gradients, in VASP (169 atoms): 3,997 s on 16 vCPUs (AMD EPYC)."]}